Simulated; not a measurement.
{"formula": "CsKNa2Te2", "space_group": "P4mm", "property": "spin–orbit splittings at the band edges", "method": {"name": "r²SCAN with spin–orbit coupling", "program": "dft", "known_error": "In our tests on 11 semiconductors with no atom heavier than tellurium, r²SCAN's split-off energies were typically 5% under the measured ones (in Carrier and Wei, arXiv:cond-mat/0403409), while its gaps are usually too narrow, and its spin splittings have had only one test against measurement (Sakano et al., arXiv:1205.3005)."}, "notes": ["The bands, and so the gap, were made self-consistent with spin–orbit coupling, with no atom moved.", "The remaining notes are on the crystal's structure and ground state.", "The gap in r²SCAN+rVV10 is typically 20 to 30% too narrow, by our tests.", "With spin–orbit coupling a gap in r²SCAN+rVV10 is usually too narrow, so it needn't be nearer the real one than the gap without."], "values": {"r²SCAN_gap_without_the_coupling_eV": 2.53, "r²SCAN_gap_with_the_coupling_eV": 2.28, "valence_top_at": "Z", "conduction_bottom_at": "Γ", "valence_spin_splitting_meV": 0, "valence_spin_splitting_coefficient_α_eV_Å": "under 0.05", "conduction_spin_splitting_meV": 0, "conduction_spin_splitting_coefficient_α_eV_Å": "under 0.05"}, "structure": {"cell": {"a": 5.17, "c": 8.372}, "sites": [["Cs", "1a", 0, 0, 0], ["K", "1b", 0.5, 0.5, 0.3107], ["Na", "2c", 0.5, 0, 0.6529], ["Te", "1a", 0, 0, 0.4427], ["Te", "1b", 0.5, 0.5, 0.8636]], "relaxed_in": "r²SCAN+rVV10", "starting_structure": "a calculated one from the Open Quantum Materials Database"}, "ground_state": {"method": "r²SCAN+rVV10", "program": "dft", "energy_above_hull_meV_per_atom": 22, "magnetic_order": "none"}, "notes_on_the_results": {"notes": ["Without the coupling, neither edge is a threefold level that lies clear of the other bands, so no split-off energy is given.", "Spins at the valence edge: the band's two branches lie within 1 meV of each other. Near Z they have no splitting that is linear in k, or one with a coefficient under 0.05 eV Å.", "Spins at the conduction edge: the band's two branches lie within 1 meV of each other. Near Γ they have no splitting that is linear in k, or one with a coefficient under 0.05 eV Å. The fit gives about 0.013, which is too small to be resolved here."]}, "run_times": {"this_property": ["r²SCAN single point, 2 runs (6 atoms): 9 s (75 k-points) and 11 s (150 k-points) on 4 vCPUs (Intel Xeon).", "r²SCAN single point with band energies, 2 runs (6 atoms, 75 k-points): 9 s (bands at 40 k-points) and 10 s (bands at 6 k-points) on 4 vCPUs (Intel Xeon).", "r²SCAN+SOC single point with band energies (6 atoms, 75 k-points, with a search for the band edges over many further k-points): 21 s on 16 vCPUs (Intel Xeon).", "Together these used 8.2 vCPU-minutes."]}}